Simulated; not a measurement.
{"formula": "BiAuS2", "space_group": "P1", "property": "Mössbauer parameters", "of": {"nucleus": "197Au"}, "method": {"name": "r²SCAN+rVV10", "program": "dft", "known_error": "Those of linear gold(I) were 11 to 38% too small, and those of square-planar gold(III) up to 1.9 mm/s off, most of all where the measured one is near zero."}, "notes": ["Spin–orbit coupling is left out, which can move the gradients at and beside Bi and Au. In our tests it moved some heavy elements' by next to nothing, and Bi's in Bi₂Se₃ by over half.", "Where the asymmetry is near 1, the signs and Vzz's axis say little.", "The remaining notes are on the crystal's structure and ground state.", "The ground state's two gaps alone don't show whether spin–orbit coupling has inverted the bands.", "Without spin–orbit coupling, the gap in r²SCAN+rVV10 of a compound of Pb, Bi or Po can be far wider than the real one, as it is in PbTe and Bi₂Te₃.", "With spin–orbit coupling a gap in r²SCAN+rVV10 is usually too narrow, unless the bands are inverted, so it needn't be nearer the real one than the gap without."], "caution": "The crystal's structure or ground state is in some doubt; see the notes after the results.", "values": {"sites": {"Au1": {"isomer_shift_mm_per_s": null, "quadrupole_splitting_mm_per_s": -4.41, "Vzz_1e21_V_per_m2": -37.2, "asymmetry": 0.87, "Vzz_axis": "at 18° to its shortest bond (to S)"}, "Au2": {"isomer_shift_mm_per_s": null, "quadrupole_splitting_mm_per_s": -5.18, "Vzz_1e21_V_per_m2": -48.7, "asymmetry": 0.13, "Vzz_axis": "towards a neighbouring S"}}}, "structure": {"cell": {"a": 4.075, "b": 6.488, "c": 8.155, "alpha": 81.27, "beta": 76.55, "gamma": 88.7}, "sites": [["Bi", "1a", 0, 0, 0], ["Bi", "1a", 0.2358, 0.8245, 0.4938], ["Au", "1a", 0.4454, 0.6381, 0.832], ["Au", "1a", 0.8789, 0.5238, 0.1476], ["S", "1a", 0.399, 0.0976, 0.2182], ["S", "1a", 0.6474, 0.9846, 0.7462], ["S", "1a", 0.7786, 0.5762, 0.4246], ["S", "1a", 0.9816, 0.4106, 0.8818]], "relaxed_in": "r²SCAN+rVV10", "starting_structure": "a calculated one from the Alexandria database"}, "ground_state": {"method": "r²SCAN+rVV10", "program": "dft", "energy_above_hull_meV_per_atom": 99, "magnetic_order": "none"}, "notes_on_the_results": {"notes": ["The parameters are for atoms at rest. Velocities are for the γ ray of 77.3 keV. The splitting has the sign of eQVzz, for the ground level's tabulated quadrupole moment Q of +547 mb (Stone, IAEA, INDC(NDS)-0833, 2021). A site's number counts its element's sites in the structure's order.", "At Au1 the isomer shift comes out as +1.02 mm/s.", "At Au2 the isomer shift comes out as +2.41 mm/s.", "By Löwdin's projections in the DFT code, Au1's d orbitals hold 9.65 electrons, and dxy + dx²−y² − (dxz + dyz)/2 − dz² is +0.17, with z along the axis of Vzz; Au2's d orbitals hold 9.63 electrons, and dxy + dx²−y² − (dxz + dyz)/2 − dz² is +0.25, with z along the axis of Vzz. These counts move charge from anions to cations, so they compare only between sites with like neighbours, and to about 0.03 electron. A positive imbalance makes Vzz more positive, but uneven p orbitals, which aren't counted, often outweigh it.", "The isomer shift is against a source in Pt, from the density at the nucleus by a straight line that is fitted to the measured shifts of 12 sites. It misses those by nearly a fifth of their range, so the shift isn't given as a value.", "The remaining notes are on the crystal's structure and ground state.", "Another structure of this formula, one built by analogy with a form of AgBiS₂, in space group P3_221, lies 43 meV per atom below the crystal."]}, "run_times": {"this_property": ["r²SCAN+rVV10 single point with electric field gradients (8 atoms, 192 k-points): 25 s on 4 vCPUs (Intel Xeon).", "r²SCAN+rVV10 single point (8 atoms, 192 k-points): 14 s on 16 vCPUs (AMD EPYC).", "Together these used 5.4 vCPU-minutes."]}}